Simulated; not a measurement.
{"conductor": "CoAl (CsCl type)", "space_group": "Pm-3m (221)", "shape": "a free-standing (100) film with both faces ending in Al", "atoms_in_the_bare_cut's_repeat": "Al3Co2", "nominal_thickness_nm_at_PBEsol's_lattice": 0.71, "series": ["The (100) films of CoAl (CsCl type) with both faces ending in Al", "Conductors' bare films of about 0.7 nm in thickness"], "about": "The ballistic conductance counts the channels that are open along the current, with the atoms at rest. It's the most that this perfect periodic structure could pass, with ideal contacts, and isn't a resistivity: a real line conducts far less once it's longer than a mean free path, and roughness can scatter its surface's states most.", "method": "Plane-wave PAW DFT in VASP, in PBEsol, r²SCAN and RPBE, at 450 eV, with the datasets Al and Co, about 15 Å of vacuum and no dipole correction. The structure is PBEsol's, and in r²SCAN and RPBE it's scaled evenly to that method's own bulk volume, without being relaxed again. The self-consistent run, which gives the work function, has a Gaussian smearing of 0.06 eV, and k-points that span 60 Å or more. In its fixed potential we took the bands and their slopes at 1144 k-points in PBEsol, on a mesh that is 3 times as fine near the Fermi level. Our own script then continued each level linearly across its cell of that mesh, found the chemical potential at 300 K, and averaged the number of open channels over the electrons' energies. The bulk's values are calculated likewise, along the same direction. The nominal thickness is that of a layer that holds the conductor's atoms at the bulk's mean volume for an atom. The excess energy is at 0 K, over as much of the bulk crystal as its atoms make, with the rest as Al metal. That is a lower bound, as the conductor may form a richer compound before it can stand beside that element. 1 fΩ m² is 10⁻¹⁵ Ω m², and one quantum is 77.5 µS.", "structure_found_by": "It's a flat cut through the crystal. It keeps PBEsol's bulk lattice along its plane, in the shortest repeat. PBEsol relaxed all its atoms, both as cut and from a shaken start with no symmetry. The shaken one ended no lower, to within 4 meV, so PBEsol then relaxed the other. Longer repeats and other packings weren't searched, so it needn't be the lowest form, and a real film might reconstruct or break up. PBEsol's relaxation has 0.1 eV of smearing, and k-points that span 40 Å or more. With those it also tried a start with parallel moments and one with mixed signs. The cell is 0.018 eV lower with moments, so it was relaxed again with them, and the other methods start from those. Each method's final run also started from larger moments, whose state is taken, with no further relaxation, if it's over 3 meV lower. Another magnetic order may be lower still.", "tests": "Our sums gave free electrons' exact conductance within 1% in one, two and three dimensions, but they can miscount at a node or a small gap, usually upwards, unless the mesh there is very fine. Several metals' bulk conductances are within about 1% of those that a second code, our DFT code, gave by another method, and CoSi's and CuAl2's within 3%. A finer mesh moved most tested bulks' by at most about 1%. In seven films, of Cu, Ru, Mo, NiAl, MoP, CoSi and NbAs, a cutoff of 600 eV, 5 Å more vacuum, denser k-points or a finer mesh for the bands moved r²SCAN's conductance by at most 1.1%, its excess energy by 0.4% and its work function by 0.03 eV (0.7%). ", "lab_check": "The conductance hasn't been checked against measurements. The work functions missed our check, on 24 clean faces of ten elements, in films of 1.5 nm or more, against Derry, Kern and Worth's recommended values (as arXiv:1902.07811 quotes them). On average r²SCAN's were 0.28 eV (5.9%) off, PBEsol's 0.20 eV (4.2%) and RPBE's 0.41 eV (8.7%), mostly too low, where our mark was 5%. Their changes between faces were 38 to 43% off, against a mark of 35%, though about 89% had the right sign.", "results": {"PBEsol": {"ballistic_conductance_along": {"[010]": {"in_quanta_of_2e2_over_h_per_nm_of_width": 7.47, "per_area_of_the_cross_section_per_fOhm_m2": 0.821, "the_bulk's_per_fOhm_m2": 0.486, "over_the_bulk's": 1.69, "quanta_with_the_chemical_potential_shifted_by_eV": {"-0.2": 6.49, "-0.1": 7.26, "+0.1": 8.21, "+0.2": 9.4}, "percent_in_the_up_spin": 73, "conductivity_over_the_bulk's_if_all_states_had_one_lifetime": 1.65}, "[011]": {"in_quanta_of_2e2_over_h_per_nm_of_width": 7.31, "per_area_of_the_cross_section_per_fOhm_m2": 0.802, "the_bulk's_per_fOhm_m2": 0.436, "over_the_bulk's": 1.84, "quanta_with_the_chemical_potential_shifted_by_eV": {"-0.2": 6.06, "-0.1": 6.98, "+0.1": 7.99, "+0.2": 9.03}, "percent_in_the_up_spin": 75, "conductivity_over_the_bulk's_if_all_states_had_one_lifetime": 1.65}}, "density_of_states_at_the_chemical_potential_per_eV_and_atom_of_the_conductor": 0.566, "the_bulk's_density_of_states": 0.343, "work_function_eV": 3.68, "excess_energy_eV_per_atom": 0.294, "excess_energy_per_nominal_surface_J_m2": 1.48, "moments_in_the_atoms'_spheres_muB": {"least": -0.01, "most": 0.45, "sum": 0.91}}, "r²SCAN": {"lengths_scaled_by": 0.9994, "ballistic_conductance_along": {"[010]": {"in_quanta_of_2e2_over_h_per_nm_of_width": 6.51, "per_area_of_the_cross_section_per_fOhm_m2": 0.715, "the_bulk's_per_fOhm_m2": 0.416, "over_the_bulk's": 1.72, "quanta_with_the_chemical_potential_shifted_by_eV": {"-0.2": 7.14, "-0.1": 6.73, "+0.1": 6.92, "+0.2": 7.31}, "percent_in_the_up_spin": 83, "conductivity_over_the_bulk's_if_all_states_had_one_lifetime": 2.33}, "[011]": {"in_quanta_of_2e2_over_h_per_nm_of_width": 6.4, "per_area_of_the_cross_section_per_fOhm_m2": 0.703, "the_bulk's_per_fOhm_m2": 0.379, "over_the_bulk's": 1.85, "quanta_with_the_chemical_potential_shifted_by_eV": {"-0.2": 6.89, "-0.1": 6.57, "+0.1": 6.84, "+0.2": 7.18}, "percent_in_the_up_spin": 85, "conductivity_over_the_bulk's_if_all_states_had_one_lifetime": 2.33}}, "density_of_states_at_the_chemical_potential_per_eV_and_atom_of_the_conductor": 0.314, "the_bulk's_density_of_states": 0.299, "work_function_eV": 3.57, "excess_energy_eV_per_atom": 0.259, "excess_energy_per_nominal_surface_J_m2": 1.3, "moments_in_the_atoms'_spheres_muB": {"least": -0.01, "most": 0.71, "sum": 1.41}}, "RPBE": {"lengths_scaled_by": 1.0172, "ballistic_conductance_along": {"[010]": {"in_quanta_of_2e2_over_h_per_nm_of_width": 7.39, "per_area_of_the_cross_section_per_fOhm_m2": 0.797, "the_bulk's_per_fOhm_m2": 0.467, "over_the_bulk's": 1.71, "quanta_with_the_chemical_potential_shifted_by_eV": {"-0.2": 6.82, "-0.1": 6.67, "+0.1": 8.11, "+0.2": 8.56}, "percent_in_the_up_spin": 81, "conductivity_over_the_bulk's_if_all_states_had_one_lifetime": 1.99}, "[011]": {"in_quanta_of_2e2_over_h_per_nm_of_width": 7.27, "per_area_of_the_cross_section_per_fOhm_m2": 0.785, "the_bulk's_per_fOhm_m2": 0.419, "over_the_bulk's": 1.87, "quanta_with_the_chemical_potential_shifted_by_eV": {"-0.2": 6.55, "-0.1": 6.49, "+0.1": 7.93, "+0.2": 8.33}, "percent_in_the_up_spin": 83, "conductivity_over_the_bulk's_if_all_states_had_one_lifetime": 1.99}}, "density_of_states_at_the_chemical_potential_per_eV_and_atom_of_the_conductor": 0.548, "the_bulk's_density_of_states": 0.374, "work_function_eV": 3.46, "excess_energy_eV_per_atom": 0.249, "excess_energy_per_nominal_surface_J_m2": 1.21, "moments_in_the_atoms'_spheres_muB": {"least": -0.01, "most": 0.6, "sum": 1.21}}}, "agreement_on_the_conductance_per_area": {"[010]": {"range_across_methods_as_percent_of_their_mean": 14, "it_is": "above the bulk's in every method"}, "[011]": {"range_across_methods_as_percent_of_their_mean": 13, "it_is": "above the bulk's in every method"}}, "inside_the_film": {"about": "In PBEsol. The shares of the conductance along [010] weigh each state by its projections on the atoms' spheres, which favour d orbitals.", "layers": 5, "spacings_of_the_top_layers_in_the_bulk_and_here_A": [[1.412, 1.3], [1.412, 1.492], [1.412, 1.492]], "percent_of_the_conductance_by_layer_from_the_top": [["Al", 4.6], ["Co", 44.4], ["Al", 1.9], ["Co", 44.4], ["Al", 4.6]]}, "structure_in_PBEsol": {"repeat_A": [[2.8232, 0.0, 0.0], [0.0, 2.8232, 0.0]], "currents'_directions": {"[010]": [1.0, 0.0, 0.0], "[011]": [0.707, 0.707, 0.0]}, "atoms_A": [["Al", 1.412, 1.412, 7.508], ["Co", 2.823, 2.823, 8.808], ["Al", 1.412, 1.412, 10.3], ["Co", 2.823, 2.823, 11.792], ["Al", 1.412, 1.412, 13.092]], "their_moments_muB": [0.01, 0.44, -0.01, 0.44, 0.01]}, "run_times": ["PBEsol relaxation of a bulk crystal, in VASP, 3 runs (1 to 2 atoms): 5 to 7 s each on 16 vCPUs (AMD EPYC).", "PBEsol bands of a bulk crystal, in VASP (2 atoms): 82 s on 16 vCPUs (AMD EPYC).", "r²SCAN relaxation of a bulk crystal, in VASP, 4 runs (1 to 2 atoms): 12 to 30 s each on 16 vCPUs (AMD EPYC).", "r²SCAN bands of a bulk crystal, in VASP (2 atoms): 194 s on 16 vCPUs (AMD EPYC).", "RPBE relaxation of a bulk crystal, in VASP, 4 runs (1 to 2 atoms): 6 to 12 s each on 16 vCPUs (AMD EPYC).", "RPBE bands of a bulk crystal, in VASP (2 atoms): 70 s on 16 vCPUs (AMD EPYC).", "PBEsol relaxation of a film, in VASP, 4 runs (5 atoms): 33 to 209 s each on 16 vCPUs (Intel Xeon).", "PBEsol single point of a film, in VASP, 3 runs (5 atoms): 52 to 79 s each on 16 vCPUs (AMD EPYC, Intel Xeon).", "PBEsol bands of a film, in VASP (5 atoms): 1,064 s on 16 vCPUs (AMD EPYC).", "PBEsol single point of a bulk crystal, in VASP, 2 runs (1 to 2 atoms): 5 to 12 s each on 16 vCPUs (AMD EPYC).", "r²SCAN bands of a film, in VASP (5 atoms): 2,422 s on 16 vCPUs (AMD EPYC).", "r²SCAN single point of a film, in VASP (5 atoms): 312 s on 16 vCPUs (AMD EPYC).", "r²SCAN single point of a bulk crystal, in VASP, 2 runs (1 to 2 atoms): 20 to 33 s each on 16 vCPUs (AMD EPYC).", "RPBE bands of a film, in VASP (5 atoms): 510 s on 16 vCPUs (AMD EPYC).", "RPBE single point of a film, in VASP (5 atoms): 75 s on 16 vCPUs (AMD EPYC).", "RPBE single point of a bulk crystal, in VASP, 2 runs (1 to 2 atoms): 24 to 37 s each on 16 vCPUs (AMD EPYC)."]}